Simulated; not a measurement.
{"formula": "Ta2NbBe9", "space_group": "R-3m", "property": "orbital make-up of the electronic states", "method": {"name": "r²SCAN, with Löwdin's projections of the states", "program": "our DFT code", "known_error": "In our tests on 61 crystals, our DFT code and VASP agreed within 0.05 eV on a centre and 1 point on a share nine times in ten, but another choice of orbitals often changes a share by 10 to 60% of itself, and typically moves a centre by 0.1 eV, or by 0.3 for an early metal's d and 0.7 for a metal's p."}, "notes": ["Our DFT code projects the states on free atoms' orbitals, made orthogonal by Löwdin's method, and our own script averages over energy, so counts and shares are approximate.", "A shell's centre is the mean energy of the middle 80% of its filled states, over all its element's atoms, and its marks are the means around their 10% and 90% points. Its count includes its share of the bonds, so a formally empty shell has one too.", "Energies are from the Fermi level, and states are counted down to −17 eV. A shell may have gaps between its marks, so its centre is a mean and needn't be a level. Weight in a distant band can pull a mark far out, and the centre too.", "Densities of states are of both spins, and are converged to about 5%, except beside narrow peaks and in dips. Those at the Fermi level are averaged over about 0.1 eV, so beside a steep edge they take in its tail.", "These states are calculated without spin–orbit coupling, which would split Ta 5d."], "caution": "Some of these results are doubtful; see the notes after them.", "structure": {"cell": {"a": 4.553, "c": 20.917}, "sites": [["Ta", "6c", 0, 0, 0.1399], ["Nb", "3a", 0, 0, 0], ["Be", "3b", 0, 0, 0.5], ["Be", "6c", 0, 0, 0.3345], ["Be", "18h", 0.1635, 0.8365, 0.2516]], "relaxed_in": "r²SCAN", "starting_structure": "a calculated one from the Open Quantum Materials Database"}, "values": {"filled_shells": {"Ta 5d": {"electrons_per_atom": 3.8, "centre_eV": -1.88, "lower_mark_eV": -4.8, "upper_mark_eV": -0.5}, "Nb 4d": {"electrons_per_atom": 4.1, "centre_eV": -1.95, "lower_mark_eV": -5.0, "upper_mark_eV": -0.6}}, "states_at_the_fermi_level_per_eV_per_atom": 0.25, "mean_states_per_eV_per_atom_in_ranges_from_the_fermi_level": {"−1.5 to 0 eV": 0.54, "−0.3 to 0 eV": 0.19, "0 to 0.3 eV": 0.26, "0 to 1.5 eV": 0.19}, "shares_at_the_fermi_level_percent": {"Ta 5d": 40, "Nb 4d": 20, "the rest": 40}, "states_at_the_fermi_level_per_eV_per_atom_of_its_element": {"Ta 5d": 0.59, "Nb 4d": 0.61}}, "ground_state": {"method": "r²SCAN", "program": "our DFT code", "energy_above_hull_meV_per_atom": 0, "magnetic_order": "none"}, "notes_on_the_results": {"notes": ["Within 1.5 eV of the Fermi level the density of states, per eV and atom and averaged over about 0.1 eV, is highest (0.93) at −0.75 eV. It stays above half of that from −1.88 to −0.48 eV, which reaches beyond those 1.5 eV. Within 1.5 eV of the Fermi level it is lowest (0.13) at +0.90 eV.", "The rest of the states lies in shells that aren't named, such as most elements' outer s, or in no orbital, as between the atoms. At the Fermi level it is so large that the named shells are a poor description. Most metals' empty p shells aren't projected on, so their neighbours' counts and shares take in part of that weight."]}, "run_times": {"this_property": ["Our DFT code, r²SCAN single point with density of states (12 atoms, 9×9×9 k-mesh, 17×17×17 k-mesh for the density of states): 18 s on 16 vCPUs (Intel Xeon)."]}}